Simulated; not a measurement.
{"formula": "Sc2ZrCu4Ge4", "space_group": "Immm", "property": "relaxed structure and formation energy", "method": {"name": "r²SCAN", "program": "dft", "known_error": "On alloys and other crystals with few anions or none in our tests, it missed measured formation enthalpies by 0.05 eV per atom and volumes by 1.5% on average. Its competing phases and elements may have used any of our builds. Put on one zero, their energies agreed within 0.13 meV per atom in nine of ten, but about one magnetic run in fifty ended in another state."}, "notes": ["A learned potential took the relaxation's first steps, and DFT finished it. No distortion of lower symmetry was looked for, except any that an order of spins or orbitals brings, so the crystal may be unstable against one.", "The hull is built from a list of measured and predicted phases of these elements, in the same method. Most of those were relaxed by a learned potential and then loosely by DFT, which in a few left the potential's cell as it was.", "In our tests the cohesive energies of 22 transition metals missed by 0.4 eV per atom on average, and a compound carries its elements' errors in proportion.", "The states at the Fermi level are averaged over about 0.1 eV.", "A label such as Ge1 counts that element's sites, in the structure's order.", "The formation energy is relative to hcp Sc (ferromagnetic in r²SCAN, unlike the real metal; the moments lower that metal by about 40 meV per Sc atom), ω-Zr (lower in r²SCAN than its usual form), fcc Cu and diamond Ge.", "Our list of phases has no other structure of this formula, so none was compared."], "values": {"formation_energy_eV_per_atom": -0.592, "energy_above_hull_meV_per_atom": 0, "cohesive_energy_eV_per_atom": 4.67, "band_gap_eV": 0.0, "states_at_fermi_level_per_eV_per_atom": 0.27, "unenhanced_sommerfeld_coefficient_mJ_per_K2_per_mol_of_atoms": 0.63, "density_g_per_cm3": 6.99, "volume_Å3_per_atom": 15.68, "magnetic_order": "none", "dimensions_of_bonding": 3, "is_polar": false, "nearest_neighbours_Å": {"Cu–Ge": 2.39, "Zr–Ge": 2.82, "Sc–Ge": 2.87}, "neighbours": {"Sc": "6 Ge (2 at 2.87 and 4 at 2.90 Å), 6 Cu (4 at 2.90 and 2 at 2.95 Å), 1 Sc at 3.34 Å and 2 Zr at 3.66 Å [2 more Ge at 3.47 Å]", "Zr": "6 Ge (4 at 2.82 and 2 at 2.88 Å), 8 Cu at 3.28 Å and 4 Sc at 3.66 Å", "Cu": "4 Ge (1 at 2.39, 2 at 2.44 and 1 at 2.48 Å), 1 Cu at 2.50 Å, 3 Sc (2 at 2.90 and 1 at 2.95 Å) and 2 Zr at 3.28 Å [2 more Cu at 2.98 Å]", "Ge1": "2 Cu at 2.39 Å, 1 Ge at 2.54 Å, 2 Zr at 2.82 Å and 4 Sc at 2.90 Å", "Ge2": "6 Cu (4 at 2.44 and 2 at 2.48 Å), 2 Sc at 2.87 Å and 1 Zr at 2.88 Å"}, "lowest_mixture_of_other_formulas": [{"formula": "Sc3Cu4Ge4", "space_group": "Immm", "share_of_atoms": 0.667, "formation_energy_eV_per_atom": -0.614, "structure_is_from": "the Materials Project"}, {"formula": "ZrCuGe", "space_group": "I4/mmm", "share_of_atoms": 0.182, "formation_energy_eV_per_atom": -0.643, "structure_is_by_analogy": true}, {"formula": "ZrCuGe2", "space_group": "P4/nmm", "share_of_atoms": 0.121, "formation_energy_eV_per_atom": -0.508, "structure_is_from": "the Materials Project"}, {"formula": "Cu", "share_of_atoms": 0.03}], "energy_above_that_mixture_meV_per_atom": -4}, "structure": {"cell": {"a": 4.006, "b": 6.515, "c": 13.215}, "sites": [["Sc", "4i", 0, 0, 0.3737], ["Zr", "2b", 0, 0.5, 0.5], ["Cu", "8l", 0, 0.1922, 0.1718], ["Ge", "4g", 0, 0.3052, 0], ["Ge", "4j", 0.5, 0, 0.2177]], "relaxed_in": "r²SCAN", "before_relaxation": {"source": "a calculated one from the Open Quantum Materials Database", "space_group": "Immm", "cell": {"a": 4.029, "b": 6.556, "c": 13.334}, "sites": [["Sc", "4i", 0, 0, 0.3736], ["Zr", "2b", 0, 0.5, 0.5], ["Cu", "8l", 0, 0.193, 0.1711], ["Ge", "4g", 0, 0.3052, 0], ["Ge", "4j", 0.5, 0, 0.2174]]}}, "notes_on_the_results": {"notes": ["The relaxed crystal is itself among the listed phases, one from OQMD.", "No lower state came from starting with parallel or opposed spins."]}, "run_times": {"relaxation_and_ground_state": ["The learned potential PET-MAD, first guess at the structure, which DFT may not use (11 atoms): 16 s on 4 vCPUs (AMD EPYC).", "r²SCAN single point, 8 runs (11 atoms): from 11 s (48 k-points, spin-polarised) to 26 s (480 k-points) on 4 vCPUs (AMD EPYC), summing to 2.2 min.", "r²SCAN single point, 4 runs (22 atoms, spin-polarised, light settings): from 16 s to 30 s (both of those: 96 k-points) on 16 vCPUs (AMD EPYC), summing to 99 s.", "r²SCAN relaxation (11 atoms, 243 k-points, 5 steps): 12 s on 16 vCPUs (AMD EPYC).", "r²SCAN single point with band energies (11 atoms, 240 k-points, bands at 210 k-points): 14 s on 16 vCPUs (AMD EPYC).", "Together these used 43 vCPU-minutes."]}}